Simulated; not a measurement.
{"formula": "LaOs4Sb12", "space_group": "Im-3", "property": "sound speeds, the Debye temperature, and rough estimates of the thermal conductivity", "method": {"name": "Christoffel's equation for sound, starting from the crystal as relaxed in r²SCAN+D4", "program": "dft", "run_in": "r²SCAN+D4", "by_quantity": ["Debye temperature, longitudinal speed of sound, transverse speed of sound: r²SCAN+D4, from the elastic constants"], "in_general": "The elastic constants, from strained cells in the ground state's own method, give the speeds and the Debye temperature. Cahill's model gives the conductivity of a glass, and Slack's formula a rough one for the crystal, with no scattering calculated and the anharmonicity guessed from Poisson's ratio. In our test on 51 measured crystals, with r²SCAN's elastic constants, Slack's was typically off by a factor of 2.6, either way. The ground state's own program gives the stresses. Our own scripts fit the elastic constants to them, and apply the published formulas."}, "values": {"longitudinal_sound_speed_of_a_polycrystal_in_km/s": 4.53, "shear_sound_speed_of_a_polycrystal_in_km/s": 2.56, "Debye_mean_of_the_sound_speeds_in_km/s": 2.82, "highest_sound_speed_in_any_direction_in_km/s": 4.91, "lowest_sound_speed_in_any_direction_in_km/s": 2.28, "acoustic_impedance_of_a_polycrystal_in_MRayl": 43.7, "Debye_temperature_from_the_elastic_constants_in_K": 292, "least_lattice_thermal_conductivity_at_300_K_by_Cahill's_model_in_W/(m_K)": 0.61, "lattice_thermal_conductivity_at_300_K_by_Slack's_formula_in_W/(m_K)": null}, "structure": {"cell": {"a": 9.335}, "sites": [["La", "2a", 0, 0, 0], ["Os", "8c", 0.25, 0.25, 0.25], ["Sb", "24g", 0, 0.157, 0.3407]], "relaxed_in": "r²SCAN+D4", "starting_structure": "a calculated one from the Materials Project"}, "notes_on_the_results": {"notes": ["Sound, from the elastic constants by the DFT code's r²SCAN+D4: in a polycrystal 4.53 km/s lengthwise and 2.56 in shear, from a bulk modulus of 114 GPa, a shear modulus of 63.1 GPa and a density of 9.64 g/cm³. Its acoustic impedance is 43.7 MRayl.", "The three waves' speeds in km/s are 4.91, 2.28 and 2.28 along a. Over all directions they range from 2.28 to 4.91.", "Debye temperature: 292 K, from a mean speed of 2.82 km/s, which is over the single crystal's directions and weights the slowest waves most.", "Cahill's model gives 0.61 W/(m K) at 300 K for the conductivity that its lattice would have as a glass, which is roughly the least that it could have.", "In r²SCAN+D4 it is a metal, whose electrons carry and scatter heat, so Slack's estimate is left out.", "A scan of these strained cells with the program dftd4 found no sharp step in D4."]}, "run_times": {"this_calculation": ["r²SCAN+D4 relaxation in a fixed cell for the elastic constants, 3 runs (17 atoms, 9×9×9 k-mesh): from 77 s (3 steps) to 5.5 min (5 steps) on 16 vCPUs (AMD EPYC), summing to 11 min.", "dftd4, D4 dispersion coefficients under strain (17 atoms): 2 s on 4 vCPUs (AMD EPYC).", "Together these used 2.9 vCPU-hours."]}}